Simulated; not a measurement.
{"formula": "Mn2Ru(CN)6", "space_group": "P-31m", "property": "band gap", "method": {"name": "HSE06, without phonons or spin–orbit coupling", "program": "dft", "known_error": "In our tests on 44 magnetic insulators of 3d metals, HSE06 missed the measured gap, mostly an edge of absorption, by 0.7 eV on average, and was usually too wide."}, "notes": ["Whether the gap is direct is judged in the zone of the magnetic cell, which is twice as large as the crystal's primitive cell and folds its bands.", "Excitations within a partly filled d shell can absorb light far below this gap.", "The remaining notes are on the crystal's structure and ground state.", "r²SCAN can choose the wrong magnetic order, or give one to a crystal that really has none."], "structure": {"cell": {"a": 6.022, "c": 6.742}, "sites": [["Mn", "2c", "1/3", "2/3", 0], ["Ru", "1b", 0, 0, 0.5], ["C", "6k", 0.2577, 0, 0.3133], ["N", "6k", 0.3885, 0, 0.1842]], "relaxed_in": "r²SCAN", "starting_structure": "a calculated one from the Open Quantum Materials Database"}, "values": {"band_gap_eV": 4.54, "gap_type": "indirect", "least_direct_gap_eV": 4.6}, "ground_state": {"method": "r²SCAN", "program": "dft", "energy_above_hull_meV_per_atom": 149, "band_gap_eV": 3.1, "magnetic_order": "antiferromagnetic"}, "run_times": {"this_property": ["HSE06 single point with band energies (30 atoms, 12 k-points, bands at 4 k-points, spin-polarised): 51 s on 16 vCPUs (AMD EPYC)."]}}